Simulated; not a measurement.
{"material": "LaSn", "space_group": "Cmcm (63)", "method": "Plane-wave PAW DFT in our DFT code, on a perfect, fully ordered crystal, which may really be disordered, or stable only at another pressure or temperature. The main method, r²SCAN, relaxed it at 0 K within its space group, and searched its primitive cell for a lower electronic or magnetic state. Its Fermi surface is in r²SCAN, PBEsol, LAK (the meta-GGA of Lebeda, Aschebrock and Kümmel), HSE06 and r²SCAN with spin–orbit coupling, all from that structure and any moments, with no further search. Spin–orbit coupling is left out unless it's named. The interpolated bands were cut into sheets at a row of energies, for a thermal mean at 295 K, and Chambers's formula was summed over the electrons' semiclassical orbits on them, without magnetic breakdown. Except in any section on phonons, the scattering isn't calculated. Every state is assumed to have either the same mean free path λ or the same relaxation time, whose size then cancels from the weak-field Hall coefficient.", "definitions": "The Hall tensor R is that of E = (R B) × J, and is negative for electrons. Its mean is a third of its trace. The Hall density is 1/|eR|, from that mean, and counts the carriers only for a single round pocket. ρλ is the resistivity times an equal path, and its mean is that of the mean conductivity. The Hall mobility is the size of the mean R over the mean resistivity, so in an anisotropic metal it mixes directions. It's left out where the anisotropy is extreme, or puts it above the mobility for every choice of axes. The ballistic conductance is per area of the named plane. x lies along a, y in the plane of a and b, and z at right angles to both.", "tests": "Our tests, as shares of a Hall tensor's largest component (or of 0.5e-10 m³/C, if that is more), for assumed scattering: in the main method, finer meshes and sheets moved about 4,000 metals' tensors at 0 K by a median 0.3%, about one in 100 by over 10%, and the worst by 56%. Our own sum over the triangles stands in for the orbits where the usual sheets failed, where ρλ differs over tenfold between directions, or where the tensors at 0 and 295 K lie very far apart. In PBEsol, VASP with BoltzTraP2 repeated 131 cells of up to 8 atoms within a median 2.5% for equal paths and 5% for equal times, though a tenth were over about 20% off, and the worst 73%. The finer settings moved the mean transverse magnetoresistance at 100 T nm by a median 0.3% of itself and up to 20%, where it's over 0.001%. HSE06's k-mesh is twice as coarse as the others', and neither it nor the phonons' meshes were tested.", "lab_check": "Our Hall coefficients missed their lab check, which was fixed beforehand for equal paths. In 15 nonmagnetic compounds at room temperature, two of them silicides and none an aluminide, the main method's differed from the measured ones by a median 59%, with one sign wrong, and 5 of 14 elements' signs were wrong too. For equal times the compounds' differed by 57%, with no sign wrong. With the phonons' own scattering they differed by 39%, with no sign wrong, in the 14 that gave a value. Most of the measurements are of films or were read off figures, and three doubtful ones were left out. Other studies of three of our worst misses, which we looked for only afterwards, differ from those used by up to tenfold and lie nearer to ours, so these figures may overstate our errors up to twofold.", "series": ["The La–Sn system: Hall coefficients", "Crystals in Cmcm with 2 Sn and 2 X in the primitive cell: Hall coefficients", "Crystals in Cmcm with 2 La and 2 X in the primitive cell: Hall coefficients"], "doubts": ["Some of these results are doubtful; see the notes after them."], "with_the_phonons'_scattering": {"method": "The linearised Boltzmann equation was solved at 295 K, at each functional's own 0 K lattice and without spin–orbit coupling, with harmonic phonons and their couplings from density-functional perturbation theory. It leaves out thermal expansion, anharmonicity, defects and all other scattering. The mean free path is ρλ over the resistivity, averaged over three axes.", "by_method": {"r²SCAN": {"Hall_coefficient_1e-10_m3_C": {"field along a": 2.76, "field along b": 9.37, "field along c": 6.28, "mean": 6.14}, "resistivity_uohm_cm": {"along a": 191.0, "along b": 82.7, "along c": 33.9, "mean": 64.1}, "mean_free_path_nm": 4.08, "Hall_mobility_cm2_V_s": 9.6, "cell_lengths_A": [4.833, 12.011, 4.453]}, "PBEsol": {"Hall_coefficient_1e-10_m3_C": {"field along a": 1.98, "field along b": 9.58, "field along c": 6.38, "mean": 5.98}, "resistivity_uohm_cm": {"along a": 152.0, "along b": 59.8, "along c": 28.9, "mean": 51.8}, "mean_free_path_nm": 4.6, "Hall_mobility_cm2_V_s": 12.0, "cell_lengths_A": [4.768, 11.836, 4.388]}, "RPBE": {"Hall_coefficient_1e-10_m3_C": {"field along a": 1.56, "field along b": 7.0, "field along c": 6.75, "mean": 5.1}, "resistivity_uohm_cm": {"along a": 182.0, "along b": 78.7, "along c": 32.8, "mean": 61.6}, "mean_free_path_nm": 4.11, "Hall_mobility_cm2_V_s": 8.3, "cell_lengths_A": [4.871, 12.134, 4.5]}}, "the_resistivity's_lab_check": "This method missed its lab check. At room temperature the main method differed from the measured phonon-limited resistivities of 10 compounds by a factor of 1.6 on average (7 too low). Studies of one compound can differ by 70%. It differed from 16 less certain values, most of which include defects' resistance, by a factor of 1.9 on average (15 too low)."}, "Hall_coefficient_at_295_K_for_assumed_scattering_1e-10_m3_C": {"r²SCAN": {"equal_mean_free_paths": {"field along a": 1.26, "field along b": 4.4, "field along c": 2.93, "mean": 2.86}, "equal_relaxation_times": {"field along a": 1.75, "field along b": 11.9, "field along c": 4.97, "mean": 6.21}}, "PBEsol": {"equal_mean_free_paths": {"field along a": 0.531, "field along b": 2.99, "field along c": 3.67, "mean": 2.4}, "equal_relaxation_times": {"field along a": 0.86, "field along b": 10.4, "field along c": 4.48, "mean": 5.24}}, "LAK": {"equal_mean_free_paths": {"field along a": 0.972, "field along b": 4.77, "field along c": 5.24, "mean": 3.66}, "equal_relaxation_times": {"field along a": 1.51, "field along b": 12.8, "field along c": 5.72, "mean": 6.68}}, "HSE06": {"equal_mean_free_paths": {"field along a": 0.76, "field along b": 3.88, "field along c": 5.47, "mean": 3.37}, "equal_relaxation_times": {"field along a": 1.17, "field along b": 11.0, "field along c": 6.97, "mean": 6.38}}, "r²SCAN with spin–orbit coupling": {"equal_mean_free_paths": {"field along a": 1.04, "field along b": 4.49, "field along c": 3.44, "mean": 2.99}, "equal_relaxation_times": {"field along a": 1.36, "field along b": 11.7, "field along c": 5.19, "mean": 6.09}}}, "its_mean_for_equal_paths": {"sign": "All 5 methods with a value have it positive, though they share that assumption.", "range_across_methods_1e-10_m3_C": 1.26, "as_percent_of_their_mean_size": 41.0}, "from_that_mean": {"r²SCAN": {"sign": "as of holes", "Hall_density_1e22_per_cm3": 2.18, "Hall_density_per_atom": 0.704, "Hall_mobility_for_each_nm_of_path_cm2_V_s": 1.22}, "PBEsol": {"sign": "as of holes", "Hall_density_1e22_per_cm3": 2.6, "Hall_density_per_atom": 0.842, "Hall_mobility_for_each_nm_of_path_cm2_V_s": 1.06}, "LAK": {"sign": "as of holes", "Hall_density_1e22_per_cm3": 1.7, "Hall_density_per_atom": 0.551, "Hall_mobility_for_each_nm_of_path_cm2_V_s": 1.56}, "HSE06": {"sign": "as of holes", "Hall_density_1e22_per_cm3": 1.85, "Hall_density_per_atom": 0.598, "Hall_mobility_for_each_nm_of_path_cm2_V_s": 1.44}, "r²SCAN with spin–orbit coupling": {"sign": "as of holes", "Hall_density_1e22_per_cm3": 2.09, "Hall_density_per_atom": 0.675, "Hall_mobility_for_each_nm_of_path_cm2_V_s": 1.27}}, "by_band_in_r²SCAN_for_equal_paths": {"about": "The bands near the Fermi level, upwards in energy, but for those with next to no part. Two that a screw axis sticks together on a face of the zone count as one.", "bands": [{"percent_of_the_conductivity": 0.0, "part_of_the_mean_Hall_coefficient_1e-10_m3_C": 0.011}, {"percent_of_the_conductivity": 100.0, "part_of_the_mean_Hall_coefficient_1e-10_m3_C": 2.85}]}, "magnetoresistance": {"about": "The rise of the resistivity in a field, in % and to no finer than 0.001, for equal paths. It depends only on the field times the path. A mean is over fields and currents along x, y and z. These values have no lab check.", "transverse_mean": {"r²SCAN": {"100 T nm": 1.1, "1000 T nm": 39.0}, "PBEsol": {"100 T nm": 1.2, "1000 T nm": 41.0}, "LAK": {"100 T nm": 0.96, "1000 T nm": 37.0}, "HSE06": {"100 T nm": 0.95, "1000 T nm": 37.0}, "r²SCAN with spin–orbit coupling": {"100 T nm": 1.2, "1000 T nm": 38.0}}, "longitudinal_mean": {"r²SCAN": {"100 T nm": 0.54, "1000 T nm": 23.0}, "PBEsol": {"100 T nm": 0.56, "1000 T nm": 24.0}, "LAK": {"100 T nm": 0.54, "1000 T nm": 24.0}, "HSE06": {"100 T nm": 0.53, "1000 T nm": 23.0}, "r²SCAN with spin–orbit coupling": {"100 T nm": 0.55, "1000 T nm": 21.0}}, "in_r²SCAN_at_100_T_nm": {"field along x": {"current along x": 1.1, "current along y": 1.7, "current along z": 0.2}, "field along y": {"current along x": 2.9, "current along y": 0.43, "current along z": 0.29}, "field along z": {"current along x": 0.76, "current along y": 0.52, "current along z": 0.094}}}, "Fermi_surface": {"r²SCAN": {"rho_lambda_1e-16_ohm_m2": {"along a": 83.5, "along b": 37.9, "along c": 11.1, "mean": 23.4}, "mean_speed_1e5_m_s": 3.98, "ballistic_conductance_1e15_S_m2": {"(001)": 0.523, "(100)": 0.151, "(010)": 0.245, "(110)": 0.166, "(101)": 0.392, "(011)": 0.493, "(111)": 0.381}}, "PBEsol": {"rho_lambda_1e-16_ohm_m2": {"along a": 78.4, "along b": 32.7, "along c": 11.2, "mean": 22.6}, "mean_speed_1e5_m_s": 3.65, "ballistic_conductance_1e15_S_m2": {"(001)": 0.528, "(100)": 0.158, "(010)": 0.271, "(110)": 0.176, "(101)": 0.398, "(011)": 0.498, "(111)": 0.386}}, "LAK": {"rho_lambda_1e-16_ohm_m2": {"along a": 89.2, "along b": 39.0, "along c": 11.0, "mean": 23.5}, "mean_speed_1e5_m_s": 4.28, "ballistic_conductance_1e15_S_m2": {"(001)": 0.524, "(100)": 0.141, "(010)": 0.242, "(110)": 0.158, "(101)": 0.394, "(011)": 0.495, "(111)": 0.382}}, "HSE06": {"rho_lambda_1e-16_ohm_m2": {"along a": 89.0, "along b": 40.6, "along c": 10.9, "mean": 23.4}, "mean_speed_1e5_m_s": 4.96, "ballistic_conductance_1e15_S_m2": {"(001)": 0.529, "(100)": 0.141, "(010)": 0.236, "(110)": 0.157, "(101)": 0.397, "(011)": 0.499, "(111)": 0.385}}, "r²SCAN with spin–orbit coupling": {"rho_lambda_1e-16_ohm_m2": {"along a": 84.1, "along b": 37.9, "along c": 11.2, "mean": 23.5}, "mean_speed_1e5_m_s": 3.92, "ballistic_conductance_1e15_S_m2": {"(001)": 0.518, "(100)": 0.15, "(010)": 0.244, "(110)": 0.164, "(101)": 0.389, "(011)": 0.489, "(111)": 0.378}}}, "at_0_K": {"Hall_coefficient_1e-10_m3_C": {"r²SCAN": {"equal_mean_free_paths": {"field along a": 1.18, "field along b": 4.08, "field along c": 3.9, "mean": 3.05}, "equal_relaxation_times": {"field along a": 1.81, "field along b": 11.8, "field along c": 4.89, "mean": 6.18}}}, "largest_change_of_a_component_with_finer_meshes_and_sheets_in_r²SCAN": {"equal_mean_free_paths": {"1e-10_m3_C": 0.037, "percent_of_the_largest_component": 0.9}, "equal_relaxation_times": {"1e-10_m3_C": 0.029, "percent_of_the_largest_component": 0.2}}}, "copper_calculated_likewise": {"Hall_coefficient_at_295_K_1e-10_m3_C": {"with_the_phonons'_scattering": {"r²SCAN": -0.399, "PBEsol": -0.389, "RPBE": -0.477}, "equal_mean_free_paths": {"r²SCAN": -0.357, "PBEsol": -0.358, "LAK": -0.35, "HSE06": -0.375}, "equal_relaxation_times": {"r²SCAN": -0.452, "PBEsol": -0.453, "LAK": -0.444, "HSE06": -0.472}}, "transverse_magnetoresistance_at_100_T_nm_percent": {"r²SCAN": 0.027, "PBEsol": 0.027, "LAK": 0.027, "HSE06": 0.028}}, "structure_in_r²SCAN": {"conventional_cell": {"lengths_A": [4.833, 12.011, 4.4528], "angles_deg": [90.0, 90.0, 90.0]}, "primitive_vectors_A": [[2.4165, -6.0055, 0.0], [2.4165, 6.0055, 0.0], [0.0, 0.0, 4.4528]], "fractional_sites": [["La", 0.8638, 0.1362, 0.25], ["La", 0.1362, 0.8638, 0.75], ["Sn", 0.5864, 0.4136, 0.25], ["Sn", 0.4136, 0.5864, 0.75]]}, "notes_on_the_results": {"doubts": ["In HSE06 the program warned of a possible lower state, with a gap or unpaired spins, though true metals can get that warning too. None was searched for.", "In r²SCAN its ρλ differs 7.5-fold between directions, so a polycrystal's Hall coefficient can lie far from this mean."]}, "run_times": ["r²SCAN relaxation of the crystal, with a search for lower electronic states, in our DFT code (4 atoms): 173 s on 32 vCPUs (Intel Xeon).", "r²SCAN Fermi sheets at 295 K, with their orbits in a magnetic field, in our DFT code (4 atoms): 59 s on 16 vCPUs (Intel Xeon).", "r²SCAN Fermi sheets at 0 K, with their orbits in a magnetic field, in our DFT code, 2 runs (4 atoms): 34 to 70 s each on 16 vCPUs (Intel Xeon).", "PBEsol Fermi sheets at 295 K, with their orbits in a magnetic field, in our DFT code (4 atoms): 84 s on 16 vCPUs (Intel Xeon).", "LAK Fermi sheets at 295 K, with their orbits in a magnetic field, in our DFT code (4 atoms): 36 s on 16 vCPUs (AMD EPYC).", "HSE06 Fermi sheets at 295 K, with their orbits in a magnetic field, in our DFT code (4 atoms): 122 s on 16 vCPUs (Intel Xeon).", "r²SCAN with spin–orbit coupling Fermi sheets at 295 K, with their orbits in a magnetic field, in our DFT code (4 atoms): 68 s on 16 vCPUs (AMD EPYC).", "r²SCAN phonons and their Hall coefficient, in our DFT code (4 atoms): 881 s on 32 vCPUs (AMD EPYC).", "PBEsol relaxation of the crystal, with a search for lower electronic states, in our DFT code (4 atoms): 125 s on 32 vCPUs (AMD EPYC 9755).", "PBEsol phonons and their Hall coefficient, in our DFT code (4 atoms): 1,026 s on 32 vCPUs (Intel Xeon).", "RPBE relaxation of the crystal, with a search for lower electronic states, in our DFT code (4 atoms): 87 s on 32 vCPUs (AMD EPYC).", "RPBE phonons and their Hall coefficient, in our DFT code (4 atoms): 1,228 s on 32 vCPUs (AMD EPYC 9755)."]}